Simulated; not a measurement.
{"formula": "Na6ICl5", "space_group": "C2/m", "property": "effective masses", "method": {"name": "r²SCAN+rVV10 without spin–orbit coupling or phonons, as the bare bands' conductivity masses, averaged over each edge's carriers at 300 K", "program": "The DFT code and BoltzTraP2 26.3.1", "known_error": "In our tests against HSE06 with spin–orbit coupling, r²SCAN's mean masses were 8% off for the electrons of 12 semiconductors and 13% off for the holes of nine, which were mostly too light."}, "notes": ["A carrier's mass is the harmonic mean over directions.", "The distance to the next band is the least at one k-point, among the states within 0.1 eV of the edge.", "Spin–orbit coupling on its heavy atoms can change the masses markedly.", "Values are capped at 50 mₑ. A heavier mass is only rough, and the interpolation's noise can make it far too light.", "Coordinates of k are in the reciprocal axes of the conventional cell.", "The remaining notes are on the crystal's structure and ground state.", "The gap of a halide in r²SCAN+rVV10 is typically 25 to 35% too narrow, by our tests.", "With spin–orbit coupling a gap in r²SCAN+rVV10 is usually too narrow, so it needn't be nearer the real one than the gap without."], "structure": {"cell": {"a": 7.023, "b": 12.153, "c": 7.008, "beta": 109.55}, "sites": [["Na", "4i", 0.267, 0, 0.738], ["Na", "8j", 0.2358, 0.3221, 0.7423], ["I", "2a", 0, 0, 0], ["Cl", "2d", 0, 0.5, 0.5], ["Cl", "4g", 0, 0.3336, 0], ["Cl", "4h", 0, 0.1654, 0.5]], "relaxed_in": "r²SCAN+rVV10", "starting_structure": "a calculated one from the Alexandria database"}, "values": {"electron_mass_mₑ": 0.39, "electron_masses_by_direction_mₑ": {"at 7° from the normal to the ab plane": 0.38, "across that direction": 0.39}, "electron_density_of_states_mass_mₑ": 0.38, "effective_density_of_conduction_states_at_300_K_per_cm3": 5.9e+18, "conduction_bottom_at": "Γ", "distance_to_the_next_conduction_band_eV": 1.7, "hole_mass_mₑ": 2.6, "hole_masses_by_direction_mₑ": {"along [101]": 1.0, "along [10−1]": 6.3, "along b": "over 50"}, "hole_density_of_states_mass_mₑ": 6.0, "effective_density_of_valence_states_at_300_K_per_cm3": 3.7e+20, "valence_top_at": "zone-boundary point k = (0, 1, 0)", "distance_to_the_next_valence_band_eV": 0.01}, "ground_state": {"method": "r²SCAN+rVV10", "program": "dft", "energy_above_hull_meV_per_atom": 26, "magnetic_order": "none"}, "notes_on_the_results": {"notes": ["The valence band comes within 0.02 eV of its top at Γ too.", "Holes, whose edge lies at the zone-boundary point k = (0, 1, 0): 1.03 mₑ along [101], 6.29 along [10−1] and over 68 along b, with a harmonic mean of 2.62. Their band comes within 0.02 eV of that edge at Γ, where the gap counts as direct. Their density-of-states mass, with all bands and valleys, is 6.02 mₑ. At the edge's own wavevector, the next band lies 0.16 eV lower. Among the states within 0.1 eV of the edge, that vertical distance falls to about 0.01 eV."]}, "run_times": {"this_property": ["r²SCAN+rVV10 single point with band energies, 6 runs (12 atoms, 36 k-points): from 6 s (bands at 42 k-points) to 20 s (bands at 296 k-points) on 16 vCPUs (Intel Xeon), summing to 85 s.", "BoltzTraP2, band interpolation and Boltzmann transport (12 atoms, 4 bands, 632 irreducible k-points): 25 s on 4 vCPUs (AMD EPYC).", "Together these used 24 vCPU-minutes."]}}